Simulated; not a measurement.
{"formula": "AgIn4Ga5", "space_group": "C2", "property": "Bader charges", "method": {"name": "r²SCAN, with Bader's analysis of the density", "program": "our DFT code", "known_error": "In our tests on over 100 crystals, our DFT code's and VASP's mean charges of an element differed by 0.01 e in the median, and by about 0.3 e at most, in perchlorates, where our DFT code's match a calculation with all the electrons."}, "notes": ["Sites are numbered by element in the order of the structure's list, and are given only where an element's atoms differ by 0.05 e or more.", "A Bader charge is not an oxidation state: in a salt it's usually smaller, and in an alloy it also counts how the atoms share the space.", "Our own script averages the atoms' charges, and gives any maximum of the density on a bond between two like atoms of a non-metal or metalloid to those atoms.", "Electrons between the atoms, as in an electride, count as an atom's unless the density has a maximum there."], "structure": {"cell": {"a": 11.72, "b": 5.809, "c": 8.361, "beta": 130.9}, "sites": [["Ag", "2a", 0, 0, 0], ["In", "4c", 0.0581, 0.2285, 0.3571], ["In", "4c", 0.1961, 0.7195, 0.7781], ["Ga", "2a", 0, 0.4763, 0], ["Ga", "4c", 0.1049, 0.7289, 0.3533], ["Ga", "4c", 0.2489, 0.2206, 0.8125]], "relaxed_in": "r²SCAN", "starting_structure": "a calculated one from the Alexandria database"}, "values": {"mean_charges_e": {"Ag": -0.35, "In": 0.26, "Ga": -0.14}, "charges_of_unlike_sites_e": {"In1": 0.23, "In2": 0.29, "Ga1": -0.07, "Ga2": -0.14, "Ga3": -0.17}, "mean_basin_volumes_Å3": {"Ag": 20.1, "In": 23.7, "Ga": 20.1}}, "ground_state": {"method": "r²SCAN", "program": "our DFT code", "energy_above_hull_meV_per_atom": 73, "magnetic_order": "none"}, "notes_on_the_results": {"notes": ["The remaining notes are on the crystal's structure and ground state.", "The crystal's relaxation began in space group P1 with 10 atoms in the primitive cell, and ended within 0.03 Å of the higher symmetry of space group C2."]}, "run_times": {"this_property": ["Our DFT code, r²SCAN single point with Bader charges (10 atoms, 486 k-points): 41 s on 16 vCPUs (AMD EPYC)."]}}